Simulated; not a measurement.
{"formula": "TlY(SeO4)2", "space_group": "P-3m1", "property": "band gap", "method": {"name": "HSE06, without phonons or spin–orbit coupling, but for the values that name the coupling", "program": "dft", "known_error": "In our tests on crystals other than halides to which it gave 4 to 6 eV, HSE06 missed 14 measured band gaps by 0.4 eV on average, nearly always too narrow, and 28 edges of absorption by as much, either way."}, "notes": ["The change that spin–orbit coupling makes to the gap is from HSE06 made self-consistent with it."], "caution": "The crystal's structure or ground state is in some doubt; see the notes after the results.", "values": {"band_gap_eV": 5.66, "gap_type": "indirect", "valence_top_at": "H", "conduction_bottom_at": "A", "least_direct_gap_eV": 5.99, "least_direct_gap_at": "L", "band_gap_with_spin_orbit_eV": 5.58, "least_direct_gap_with_spin_orbit_eV": 5.91}, "structure": {"cell": {"a": 5.672, "c": 7.917}, "sites": [["Tl", "1a", 0, 0, 0], ["Y", "1b", 0, 0, 0.5], ["Se", "2d", "1/3", "2/3", 0.2494], ["O", "2d", "1/3", "2/3", 0.0459], ["O", "6i", 0.1769, 0.8231, 0.3245]], "relaxed_in": "r²SCAN", "starting_structure": "a calculated one, made by putting other elements into a structure from the Materials Project or the Crystallography Open Database and relaxing it with the learned potential PET-OMat"}, "ground_state": {"method": "r²SCAN", "program": "dft", "energy_above_hull_meV_per_atom": 10, "band_gap_eV": 4.82, "band_gap_with_spin_orbit_eV": 4.75, "magnetic_order": "none"}, "notes_on_the_results": {"notes": ["The remaining notes are on the crystal's structure and ground state.", "The crystal lies 10 meV per atom above another structure of this formula, one from Alexandria in space group C2/m."]}, "run_times": {"this_property": ["HSE06 single point with band energies, 2 runs (12 atoms): 8 s (18 k-points, bands at 1 k-point) and 17 s (36 k-points, bands at 3 k-points) on 16 vCPUs (AMD EPYC).", "HSE06+SOC single point with band energies (12 atoms, 18 k-points, bands at 1 k-point): 31 s on 16 vCPUs (AMD EPYC).", "Together these used 15 vCPU-minutes."]}}